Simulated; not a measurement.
{"formula": "Y2RuRhGa", "space_group": "Imm2", "property": "plasma frequency and Fermi velocity", "method": {"name": "r²SCAN", "program": "The DFT code and BoltzTraP2 26.3.1", "known_error": "In our tests on 28 metals, its plasma frequencies missed the measured ones by 13% in the median and were mostly too high, most of all in the magnets Fe and FeSn, at 1.7 and 2.6 times the measured."}, "notes": ["BoltzTraP2 interpolated the bands from 331 irreducible k-points. The sums over the Fermi surface are at 300 K, without spin–orbit coupling. The plasma frequency is Drude's, unscreened. All electrons are taken to have one mean free path λ, which isn't calculated. Correlations that make electrons heavier are left out."], "structure": {"cell": {"a": 4.037, "b": 8.389, "c": 5.884}, "sites": [["Y", "4d", 0, 0.298, 0], ["Ru", "2a", 0, 0, 0.2624], ["Rh", "2a", 0, 0, 0.7395], ["Ga", "2b", 0, 0.5, 0.5082]], "relaxed_in": "r²SCAN", "starting_structure": "a calculated one from the Open Quantum Materials Database"}, "values": {"plasma_frequency_eV": 3.76, "rms_fermi_velocity_1e5_m_per_s": 4.6, "resistivity_times_mean_free_path_1e-16_ohm_m2": 16.9, "lowest_plasma_frequency_eV": 3.11, "highest_plasma_frequency_eV": 4.76, "resistivity_times_mean_free_path_along_best_axis_1e-16_ohm_m2": 10.9, "resistivity_times_mean_free_path_along_worst_axis_1e-16_ohm_m2": 23.8}, "ground_state": {"method": "r²SCAN", "program": "dft", "energy_above_hull_meV_per_atom": 1, "magnetic_order": "none"}, "notes_on_the_results": {"notes": ["The plasma frequency is 4.76 eV along a, 3.18 along b and 3.11 along c, with a root mean square of 3.76. On their own k-mesh, these sums have 0.51 states per eV and atom at the Fermi level.", "The resistivity times λ is 10.9 × 10⁻¹⁶ Ω m² along a, 22.7 along c and 23.8 along b, with a harmonic mean of 16.9."]}, "run_times": {"this_property": ["r²SCAN single point with band energies, 3 runs (5 atoms, 576 k-points): from 21 s (bands at 136 k-points) to 33 s (bands at 331 k-points) on 4 vCPUs (AMD EPYC), summing to 81 s.", "BoltzTraP2, band interpolation and Boltzmann transport, 2 runs (5 atoms, 4 bands): 4 s (136 irreducible k-points) and 4 s (331 irreducible k-points) on 4 vCPUs (Intel Xeon).", "Together these used 5.9 vCPU-minutes."]}}